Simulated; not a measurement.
{"formula": "BaGa2Si2O8", "space_group": "C2/c", "property": "point defect", "of": {"defect": "O vacancy", "site": ["O", "8f", 0.2499, 0.1159, 0.0043]}, "method": {"name": "r²SCAN supercell at one k-point, searched from several starting structures in PBEsol, corrected for its size, and set against HSE06's band edges", "program": "VASP 6.6.1, with our DFT code for the band edges and the permittivity, and pydefect 0.10.1 for the correction", "known_error": "Seven anion vacancies' levels were 0.6 eV from measured ones on average; formation energies were 0.5 eV off for Schottky and Frenkel pairs, nearly all in halides, and a like calculation of neutral oxygen vacancies was 0.8 eV off."}, "notes": ["The remaining notes are on the crystal's structure and ground state.", "A real form can lie above another if it is made at high pressure or temperature. DFT can also misrank two forms, as r²SCAN puts rutile above anatase, and hcp Co above bcc.", "The gap in r²SCAN is typically 20 to 30% too narrow, by our tests."], "caution": "Some of these results are doubtful; see the notes after them.", "structure": {"cell": {"a": 13.497, "b": 13.243, "c": 8.75, "beta": 100.86}, "sites": [["Ba", "8f", 0.1861, 0.2499, 0.2157], ["Ga", "8f", 0.0762, 0.1239, 0.534], ["Ga", "8f", 0.1301, 0.434, 0.886], ["Si", "8f", 0.0766, 0.3621, 0.5204], ["Si", "8f", 0.1444, 0.0706, 0.9046], ["O", "8f", 0.0447, 0.3676, 0.9917], ["O", "8f", 0.0604, 0.1172, 0.9967], ["O", "8f", 0.1072, 0.2496, 0.4689], ["O", "8f", 0.1159, 0.4308, 0.3894], ["O", "8f", 0.1353, 0.051, 0.3984], ["O", "8f", 0.1376, 0.3838, 0.6951], ["O", "8f", 0.1425, 0.1187, 0.7341], ["O", "8f", 0.2499, 0.1159, 0.0043]], "relaxed_in": "r²SCAN", "starting_structure": "a measured one from the Crystallography Open Database"}, "values": {"host_band_gap_eV": 6.0, "stable_charges": [2, 0], "further_charges_may_be_stable": true, "transition_levels": [{"charges": "+2/0", "above_valence_band_eV": 2.99, "below_conduction_band_eV": 3.01}], "formation_energy_with_fermi_level_at_valence_band_top_eV": {"+2": -4.53, "0": 1.45}, "formation_energy_with_fermi_level_in_mid_gap_eV": 1.45, "growth_for_these_energies": {"favours_the_defect": "most", "chemical_potentials_from_elements_at_0_K_eV": {"O": -3.58}, "in_equilibrium_with": ["elemental Ga", "solid BaSi₂O₅ from the Materials Project"]}, "opposite_growth": {"chemical_potentials_from_elements_at_0_K_eV": {"O": -1.1}, "in_equilibrium_with": ["O₂ gas at 1000 K and 1 bar"], "adds_to_formation_energy_eV": 2.48}}, "ground_state": {"method": "r²SCAN", "program": "our DFT code", "energy_above_hull_meV_per_atom": 10, "magnetic_order": "none"}, "notes_on_the_results": {"notes": ["Charges from +2 to 0 were calculated, in a supercell of 104 atoms whose images lie 12.0 Å apart. There, at one mean-value k-point, away from Γ, VASP relaxed about 17 defect structures with PBEsol, and then, with r²SCAN, the best at each charge that the defect held. A relaxation stops, often at its first step in the second functional, once it is predicted to gain under 4 meV more in the first or 8 meV in the second, and that gain is counted. One that runs out of steps may have up to 50 meV left. The size correction (after Kumagai and Oba) uses a static permittivity of 6.3 to 9.7 by axis. Of three sites it is on the one that is lowest at a charge of +2, by 0.29 and 0.76 eV in PBEsol. Its other charges were started only there, and on another site its levels may differ. Of the eight sites that O has, only three were calculated.", "Aligned by the mean electrostatic potential, HSE06's valence-band top lies 0.84 eV below r²SCAN's, and its conduction-band bottom 0.37 eV above r²SCAN's, whose gap is 4.80 eV with the supercell's settings. Unless it is said below, a deep level stays put while those edges move, so its depth changes by that edge's shift.", "The level (+2/0) takes more than one electron at once (negative U), and there the charge +1 lies 1.16 eV higher.", "At a charge of +2, one O atom nearby moves 1.2 Å towards the site, and then has 2 Si at 1.71 to 1.77 Å and 1 Ga at 1.98 Å, while one other O atom moves 0.9 Å towards the site. At a charge of 0, its nearest Si (at first 1.64 Å away) moves about 0.2 Å inwards, and its nearest Ga (at first 1.84 Å away) moves about 0.45 Å inwards.", "At a charge of +2 and 0 at least one starting structure didn't settle, or rearranged the whole cell, and is left out. No run was made at a negative charge, since the search stops where PBEsol shows no level of the defect's own for more electrons, so such a state isn't ruled out.", "With the Fermi level at the valence-band top, the formation energy is −0.38 eV at a charge of +1. By these runs that charge is never stable.", "O₂ is taken as no richer than at 1000 K and 1 bar, and all else is at 0 K. With the Fermi level less than 2.27 eV above the valence-band top its energy is below zero, so it would form until it had pushed the Fermi level back.", "Only the nearest neighbours are listed, so longer bonds may be left out. HSE06 often makes so wide a gap too narrow, by a few tenths of an eV or, in the widest, by over 2 eV, so levels may lie further from one edge or both than is given, and one just inside the true gap may be missed. The edges' error also passes into the formation energies of charged states, and of those with a shallow or localised carrier.", "At +2 the search also started with the cation that has lost its O bonded to another anion nearby. The sites were compared without such starts, which only the reported one had. Where that left a charge with several likely forms, r²SCAN relaxed each, and chose among them. A lower form that none of the starts leads to isn't ruled out.", "The remaining notes are on the crystal's structure and ground state.", "The crystal lies 10 meV per atom above another structure of this formula, one built by analogy with a form of BaAl₂Si₂O₈, in space group P2_1/c."]}, "run_times": {"this_property": ["Our DFT code, r²SCAN single point (52 atoms, 18 k-points): 15 s on 16 vCPUs (AMD EPYC).", "Our DFT code, HSE06 single point (52 atoms, 8 k-points): 4.4 min on 32 vCPUs (AMD EPYC).", "Our DFT code, r²SCAN single point with band energies (52 atoms, 30 k-points, bands at 4 k-points): 23 s on 16 vCPUs (AMD EPYC).", "Our DFT code, r²SCAN DFPT Γ-point phonons, permittivity and Born charges with their ground state (52 atoms, 18 k-points, further k-points of its own for the field's response): 5.2 min on 16 vCPUs (Intel Xeon).", "pydefect, finite-size charge corrections, 15 runs: 2 to 3 s each on 4 vCPUs, summing to 42 s.", "Its runs, timed or not, include those on the perfect crystal, and any on an element, but not those behind its hull of competing phases."]}}